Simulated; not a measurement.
{"formula": "C8H8Br4", "space_group": "P2_1/c", "property": "band gap", "method": {"name": "HSE06, without phonons or spin–orbit coupling, but for the values that name the coupling", "program": "dft", "known_error": "In our tests on crystals of molecules or rare-gas atoms, HSE06's gap was 2 to 4.6 eV narrower than our G₀W₀'s and 3.8 narrower than one measured band gap, though 0.3 above one edge of absorption."}, "notes": ["Coordinates of k are in the reciprocal axes of the conventional cell."], "structure": {"cell": {"a": 6.513, "b": 12.261, "c": 8.141, "beta": 127.42}, "sites": [["C", "4e", 0.0653, 0.1077, 0.4648], ["C", "4e", 0.2103, 0.5752, 0.1397], ["C", "4e", 0.2423, 0.0088, 0.523], ["C", "4e", 0.4089, 0.6193, 0.3173], ["H", "4e", 0.0839, 0.1633, 0.3702], ["H", "4e", 0.1326, 0.1515, 0.607], ["H", "4e", 0.1915, 0.5289, 0.8805], ["H", "4e", 0.4414, 0.037, 0.6111], ["Br", "4e", 0.2389, 0.0879, 0.0587], ["Br", "4e", 0.3727, 0.7228, 0.4713]], "relaxed_in": "r²SCAN+rVV10", "starting_structure": "a measured one from the Crystallography Open Database"}, "values": {"band_gap_eV": 4.41, "gap_type": "indirect", "valence_top_at": "Γ", "conduction_bottom_at": "zone-boundary point k = (0, 0.5, 0.5)", "least_direct_gap_eV": 4.47, "least_direct_gap_at": "Γ", "band_gap_with_spin_orbit_eV": 4.4}, "ground_state": {"method": "r²SCAN+rVV10", "program": "dft", "energy_above_hull_meV_per_atom": 183, "band_gap_eV": 3.45, "magnetic_order": "none"}, "notes_on_the_results": {"notes": ["The gap with spin–orbit coupling is HSE06's, less the 0.01 eV that the coupling takes from the gap in r²SCAN on this structure."]}, "run_times": {"this_property": ["HSE06 single point with band energies (40 atoms, 12 k-points, bands at 6 k-points): 23 s on 16 vCPUs (AMD EPYC).", "r²SCAN single point (40 atoms, 18 k-points): 13 s on 4 vCPUs (AMD EPYC).", "r²SCAN single point (40 atoms, 80 k-points): 12 s on 16 vCPUs (AMD EPYC).", "r²SCAN single point with band energies, 4 runs (40 atoms, 18 k-points): from 7 s (bands at 6 k-points) to 13 s (bands at 69 k-points) on 16 vCPUs (AMD EPYC), summing to 39 s.", "r²SCAN+SOC single point with band energies (40 atoms, 18 k-points, with a search for the band edges over many further k-points): 23 s on 16 vCPUs (AMD EPYC).", "Together these used 27 vCPU-minutes.", "Of these, the runs added for a study of the band edges with spin–orbit coupling (methods run: r²SCAN, r²SCAN+SOC) used 21 vCPU-minutes.", "A calculation may also rest on runs that weren't added for it."]}}